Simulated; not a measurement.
{"formula": "Ca2MnTiO6", "space_group": "I4/m", "property": "Bader charges", "method": {"name": "r²SCAN+U (U = 1.7 eV on Mn and 1.4 eV on Ti), with Bader's analysis of the density", "program": "our DFT code", "known_error": "In our tests on over 100 crystals, our DFT code's and VASP's mean charges of an element differed by 0.01 e in the median, and by about 0.3 e at most, in perchlorates, where our DFT code's match a calculation with all the electrons."}, "notes": ["A Bader charge is not an oxidation state: in a salt it's usually smaller, and in an alloy it also counts how the atoms share the space.", "Our own script averages the atoms' charges, and gives any maximum of the density on a bond between two like atoms of a non-metal or metalloid to those atoms.", "The remaining notes are on the crystal's structure and ground state.", "A real form can lie above another if it is made at high pressure or temperature. DFT can also misrank two forms, as r²SCAN puts rutile above anatase, and hcp Co above bcc.", "In our tests on oxides, the gap in r²SCAN with a U missed measured ones by 0.5 eV on average, and was about as often too wide as too narrow.", "r²SCAN+U can choose the wrong magnetic order, or give one to a crystal that really has none."], "caution": "The crystal's structure or ground state is in some doubt; see the notes after the results.", "structure": {"cell": {"a": 5.294, "c": 7.662}, "sites": [["Ca", "4d", 0, 0.5, 0.25], ["Mn", "2a", 0, 0, 0], ["Ti", "2b", 0, 0, 0.5], ["O", "4e", 0, 0, 0.2463], ["O", "8h", 0.1928, 0.2999, 0]], "relaxed_in": "r²SCAN+U (U = 1.7 eV on Mn and 1.4 eV on Ti)", "starting_structure": "a calculated one from the Open Quantum Materials Database"}, "values": {"mean_charges_e": {"Ca": 1.62, "Mn": 2.04, "Ti": 2.37, "O": -1.27}, "mean_basin_volumes_Å3": {"Ca": 11.3, "Mn": 6.4, "Ti": 6.6, "O": 11.9}}, "ground_state": {"method": "r²SCAN+U", "program": "our DFT code", "energy_above_hull_meV_per_atom": 13, "magnetic_order": "antiferromagnetic"}, "notes_on_the_results": {"notes": ["The remaining notes are on the crystal's structure and ground state.", "The crystal lies 13 meV per atom above another structure of this formula, one from the Materials Project in space group P2_1/c."]}, "run_times": {"this_property": ["Our DFT code, r²SCAN+U single point with Bader charges (20 atoms, 200 k-points, spin-polarised): 18 s on 16 vCPUs (AMD EPYC)."]}}